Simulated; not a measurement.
{"formula": "Ni3Zn4", "space_group": "P6_3/m", "property": "plasma frequency and Fermi velocity", "method": {"name": "r²SCAN", "program": "The DFT code and BoltzTraP2 26.3.1", "known_error": "In our tests on 28 metals, its plasma frequencies missed the measured ones by 13% in the median and were mostly too high, most of all in the magnets Fe and FeSn, at 1.7 and 2.6 times the measured."}, "notes": ["BoltzTraP2 interpolated the bands from 7744 irreducible k-points. The sums over the Fermi surface are at 300 K, without spin–orbit coupling. The plasma frequency is Drude's, unscreened. All electrons are taken to have one mean free path λ, which isn't calculated. Correlations that make electrons heavier are left out."], "values": {"plasma_frequency_eV": 4.94, "rms_fermi_velocity_1e5_m_per_s": 4.82, "resistivity_times_mean_free_path_1e-16_ohm_m2": 10.1, "lowest_plasma_frequency_eV": 4.49, "highest_plasma_frequency_eV": 5.74, "resistivity_times_mean_free_path_along_best_axis_1e-16_ohm_m2": 8.04, "resistivity_times_mean_free_path_along_worst_axis_1e-16_ohm_m2": 11.7}, "structure": {"cell": {"a": 6.819, "c": 4.152}, "sites": [["Ni", "6h", 0.4741, 0.098, 0.25], ["Zn", "2c", "1/3", "2/3", 0.25], ["Zn", "6h", 0.0428, 0.7923, 0.25]], "relaxed_in": "r²SCAN", "starting_structure": "a calculated one from the Open Quantum Materials Database"}, "ground_state": {"method": "r²SCAN", "program": "dft", "energy_above_hull_meV_per_atom": 67, "magnetic_order": "none"}, "notes_on_the_results": {"notes": ["The plasma frequency is 4.49 eV in the ab plane and 5.74 along c, with a root mean square of 4.94. On their own k-mesh, these sums have 0.48 states per eV and atom at the Fermi level.", "The resistivity times λ is 11.7 × 10⁻¹⁶ Ω m² in the ab plane and 8.04 along c, with a harmonic mean of 10.1."]}, "run_times": {"this_property": ["r²SCAN single point with band energies, 18 runs (14 atoms, 360 k-points): from 35 s (bands at 54 k-points) to 4.0 min (bands at 320 k-points) on 4 vCPUs, summing to 28 min.", "r²SCAN single point with band energies, 2 runs (14 atoms, 360 k-points): 18 s (bands at 320 k-points) and 26 s (bands at 976 k-points) on 16 vCPUs (AMD EPYC).", "BoltzTraP2, band interpolation and Boltzmann transport, 5 runs (14 atoms): from 8 s (10 bands, 54 irreducible k-points) to 63 s (11 bands, 2,829 irreducible k-points) on 4 vCPUs (AMD EPYC), summing to 1.8 min.", "BoltzTraP2, band interpolation and Boltzmann transport (14 atoms, 11 bands, 7,744 irreducible k-points): 3.6 min on 32 vCPUs (Intel Xeon).", "Together these used 4.2 vCPU-hours."]}}